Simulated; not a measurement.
{"formula": "KVO2(SO4)·3H2O", "space_group": "P2_1", "property": "relaxed structure and formation energy", "method": {"name": "r²SCAN", "program": "dft", "known_error": "On oxides and halides in our tests, it missed measured formation enthalpies by 0.07 eV per atom and volumes by 1% on average. Its competing phases and elements may have used any of our builds. Put on one zero, their energies agreed within 0.13 meV per atom in nine of ten, but about one magnetic run in fifty ended in another state."}, "notes": ["A learned potential took the relaxation's first steps, and DFT finished it. No distortion of lower symmetry was looked for, except any that an order of spins or orbitals brings, so the crystal may be unstable against one.", "The hull is built from a list of measured and predicted phases of these elements, in the same method. Most of those were relaxed by a learned potential and then loosely by DFT, which in a few left the potential's cell as it was.", "In our tests the cohesive energies of 22 transition metals missed by 0.4 eV per atom on average, and a compound carries its elements' errors in proportion.", "The formation energy leaves out zero-point energy, which matters with so much hydrogen.", "A label such as H1 counts that element's sites, in the structure's order.", "Our list of phases has no other structure of this formula, so none was compared.", "In a chromate or an alkali metal's vanadate, the gap in r²SCAN can be too wide, as four were by 15 to 23% in our tests."], "structure": {"cell": {"a": 6.199, "b": 9.666, "c": 6.536, "beta": 107.1}, "sites": [["K", "2a", 0.1963, 0, 0.1868], ["V", "2a", 0.1162, 0.3459, 0.3747], ["H", "2a", 0.0368, 0.1131, 0.6584], ["H", "2a", 0.1841, 0.6174, 0.2606], ["H", "2a", 0.2677, 0.5583, 0.6941], ["H", "2a", 0.3095, 0.4229, 0.8201], ["H", "2a", 0.3914, 0.6937, 0.0764], ["H", "2a", 0.4722, 0.2015, 0.6862], ["S", "2a", 0.4189, 0.8516, 0.7338], ["O", "2a", 0.0418, 0.2903, 0.1325], ["O", "2a", 0.0571, 0.5579, 0.2744], ["O", "2a", 0.1834, 0.2048, 0.5209], ["O", "2a", 0.1849, 0.8739, 0.5833], ["O", "2a", 0.2059, 0.4654, 0.6939], ["O", "2a", 0.3765, 0.716, 0.2162], ["O", "2a", 0.4328, 0.3993, 0.3982], ["O", "2a", 0.4535, 0.7044, 0.7852], ["O", "2a", 0.4555, 0.9378, 0.9228]], "relaxed_in": "r²SCAN", "before_relaxation": {"source": "a calculated one from the Materials Project", "space_group": "P2_1", "cell": {"a": 6.281, "b": 9.951, "c": 6.624, "beta": 107.11}, "sites": [["K", "2a", 0.2, 0, 0.1872], ["V", "2a", 0.1115, 0.3493, 0.3775], ["H", "2a", 0.0362, 0.1131, 0.6629], ["H", "2a", 0.1859, 0.6133, 0.2584], ["H", "2a", 0.2625, 0.5629, 0.6932], ["H", "2a", 0.3003, 0.4293, 0.8203], ["H", "2a", 0.3872, 0.6989, 0.0772], ["H", "2a", 0.4696, 0.2029, 0.6868], ["S", "2a", 0.4248, 0.8494, 0.7367], ["O", "2a", 0.0366, 0.2878, 0.1363], ["O", "2a", 0.0559, 0.5565, 0.2703], ["O", "2a", 0.1774, 0.2126, 0.5348], ["O", "2a", 0.1937, 0.88, 0.5902], ["O", "2a", 0.1998, 0.4717, 0.6928], ["O", "2a", 0.3755, 0.7117, 0.2202], ["O", "2a", 0.428, 0.3966, 0.3945], ["O", "2a", 0.4492, 0.7037, 0.7777], ["O", "2a", 0.4693, 0.9281, 0.931]]}}, "values": {"formation_energy_eV_per_atom": -1.562, "energy_above_hull_meV_per_atom": 3, "cohesive_energy_eV_per_atom": 4.23, "band_gap_eV": 3.29, "gap_is_direct": false, "least_direct_gap_eV": 3.31, "density_g_per_cm3": 2.41, "volume_Å3_per_atom": 10.4, "magnetic_order": "none", "dimensions_of_bonding": 3, "is_polar": true, "nearest_neighbours_Å": {"H–O": 0.97, "S–O": 1.45, "V–O": 1.61, "K–O": 2.75}, "neighbours": {"K": "10 O at 2.75 to 3.15 Å [1 more O at 3.57 Å]", "V": "6 O (2 at 1.61 to 1.65 and 4 at 1.98 to 2.31 Å, the nearest two 104° apart) [VO₆ octahedron, uneven bonds, angles 77 to 104°]", "H1 and H2": "1 O at 0.98 to 1.00 Å, facing 1 O at 1.62 to 1.70 Å (O–H···O 175°)", "H3, H4 and H6": "1 O at 0.97 to 0.98 Å, facing 1 O at 1.80 to 1.88 Å (O–H···O 150 to 170°)", "H5": "1 O at 0.97 Å, facing 1 O at 2.05 Å (O–H···O 164°)", "S": "4 O (1 at 1.45, 1 at 1.46 and 2 at 1.51 Å)", "O1": "1 V at 1.61 Å and 2 K at 2.95 and 2.97 Å", "O2 and O5": "2 H at 0.97 to 1.00 Å (103 to 108° apart), 1 V at 2.15 to 2.31 Å and 1 K at 2.84 to 3.01 Å", "O3": "1 V at 1.65 Å and 1 K at 2.97 Å", "O4 and O7": "1 S at 1.51 Å, 1 V at 1.98 to 1.99 Å (S–O–V 129 to 131°) and 1 K at 2.88 to 3.15 Å", "O6": "2 H at 0.97 and 0.98 Å (104° apart) and 1 K at 2.95 Å", "O8 and O9": "1 S at 1.45 to 1.46 Å and 1 K at 2.75 to 2.90 Å"}, "shortest_distances_of_other_pairs_Å": {"K–V": 3.65}, "lowest_mixture_of_other_formulas": [{"formula": "KVO2(SO4)·H2O", "space_group": "P2_12_12_1", "share_of_atoms": 0.667, "formation_energy_eV_per_atom": -1.824, "structure_is_from": "the Materials Project"}, {"formula": "H2O", "space_group": "Cmc2_1", "share_of_atoms": 0.333, "formation_energy_eV_per_atom": -1.045, "structure_is_from": "the Materials Project"}], "energy_above_that_mixture_meV_per_atom": 3}, "notes_on_the_results": {"notes": ["Through its 6 O, V shares corners with 2 S. Through its 4 O, S shares corners with 2 V. That count leaves out K.", "The formation energy is relative to bcc K, bcc V, H₂ molecules, orthorhombic S₈ and O₂ molecules.", "The relaxed crystal is itself among the listed phases, one from the Materials Project, and the Materials Project or the COD lists a sample in its space group.", "No moments survive from a start with parallel spins.", "The band gap is indirect, from a point near k = (0.27, 0, 0.05) to the zone-boundary point k = (0.5, 0, 0). At their nearest, the two edges' k-points lie 0.23 Å⁻¹ apart. The least direct gap lies at the zone-boundary point k = (0.5, 0, 0). Here k is in the reciprocal axes of the conventional cell."]}, "run_times": {"relaxation_and_ground_state": ["The learned potential PET-OMat, first guess at the structure, which DFT may not use (36 atoms): 15 s on 4 vCPUs (AMD EPYC).", "r²SCAN single point, 2 runs (36 atoms): 17 s (24 k-points, spin-polarised) and 21 s (100 k-points) on 16 vCPUs (AMD EPYC).", "r²SCAN relaxation (36 atoms, 24 k-points, 7 steps): 16 s on 16 vCPUs (AMD EPYC).", "r²SCAN single point with band energies, 3 runs (36 atoms, 24 k-points): from 13 s (bands at 20 k-points) to 25 s (bands at 88 k-points) on 16 vCPUs (AMD EPYC), summing to 54 s.", "Together these used 30 vCPU-minutes."]}}